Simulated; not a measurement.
{"formula": "Ca2ZnP2", "space_group": "P2_1/c", "property": "electric field gradients and quadrupole couplings", "method": {"name": "r²SCAN", "program": "dft", "known_error": "In our tests on 74 crystals, 83 quadrupole couplings of various elements lay typically 10% from the measured ones, and within 25% four times in five, though small ones can be far off."}, "notes": ["The gradients are for atoms at rest. Vzz is the tensor's principal value of largest size. A coupling is the size of eQVzz/h, for the isotope's tabulated quadrupole moment Q (Stone, IAEA, INDC(NDS)-0833, 2021). A site's number counts its element's sites in the structure's order.", "The remaining notes are on the crystal's structure and ground state.", "The gap in r²SCAN is typically 20 to 30% too narrow, by our tests."], "caution": "Some of these results are doubtful; see the notes after them.", "structure": {"cell": {"a": 8.564, "b": 7.24, "c": 7.089, "beta": 94.09}, "sites": [["Ca", "4e", 0.0855, 0.2397, 0.0157], ["Ca", "4e", 0.3433, 0.6921, 0.974], ["Zn", "4e", 0.3772, 0.0899, 0.8351], ["P", "4e", 0.1355, 0.5635, 0.2484], ["P", "4e", 0.3923, 0.1043, 0.2039]], "relaxed_in": "r²SCAN", "starting_structure": "a calculated one from the Alexandria database"}, "values": {"sites": {"Ca1": {"Vzz_1e21_V_per_m2": -2.41, "asymmetry": 0.8, "isotope": "43Ca", "quadrupole_coupling_size_MHz": 2.38, "highest_NQR_line_MHz": 0.474}, "Ca2": {"Vzz_1e21_V_per_m2": 1.82, "asymmetry": 0.98, "isotope": "43Ca", "quadrupole_coupling_size_MHz": 1.79, "highest_NQR_line_MHz": 0.344}, "Zn": {"Vzz_1e21_V_per_m2": 3.83, "asymmetry": 0.78, "Vzz_axis": "towards a neighbouring P", "isotope": "67Zn", "quadrupole_coupling_size_MHz": 11.3, "highest_NQR_line_MHz": 3.1}, "P1": {"Vzz_1e21_V_per_m2": 4.27, "asymmetry": 0.1}, "P2": {"Vzz_1e21_V_per_m2": 3.75, "asymmetry": 0.83}}}, "ground_state": {"method": "r²SCAN", "program": "dft", "energy_above_hull_meV_per_atom": 30, "magnetic_order": "none"}, "notes_on_the_results": {"notes": ["Where the asymmetry is near 1, Vzz's sign and axis say little.", "The remaining notes are on the crystal's structure and ground state.", "The crystal lies 30 meV per atom above another structure of this formula, one built by analogy with a form of Ca₂CdP₂, in space group Cmc2_1."]}, "run_times": {"this_property": ["r²SCAN single point with electric field gradients (20 atoms, 96 k-points): 10 s on 16 vCPUs (AMD EPYC)."]}}